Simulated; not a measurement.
{"formula": "FeCo3Ni8", "space_group": "P-31m", "property": "magnetic moments under pressure", "method": {"name": "r²SCAN, from cells of slightly less and more volume with the shape and atoms relaxed, at 0 K", "program": "dft", "known_error": "In our tests of r²SCAN on three strongly magnetic metals, the net moment's fall with pressure was within 12% of the measured one in two of them, but three times too small in YFe₂, and in 29 crystals whose d ln m/d ln V was 1 or more, another meta-GGA found no magnetic order in half, and typically differed by a factor of two in the rest."}, "notes": ["The remaining notes are on the crystal's structure and ground state.", "r²SCAN puts the magnetic metals Cr, Fe and Co too low in energy beside many of their compounds, so one that has been made can seem unstable, most of all where that element is among its competing phases.", "r²SCAN can give a metal moments that are too large, or that the real one lacks, and can choose the wrong order."], "structure": {"cell": {"a": 4.273, "c": 8.089}, "sites": [["Fe", "1a", 0, 0, 0], ["Co", "1b", 0, 0, 0.5], ["Co", "2d", "1/3", "2/3", 0.5], ["Ni", "2c", "1/3", "2/3", 0], ["Ni", "6k", 0.3362, 0, 0.2502]], "relaxed_in": "r²SCAN", "starting_structure": "a calculated one from the Alexandria database"}, "values": {"log_moment_slope_with_log_volume": 0.51, "hydrostatic_bulk_modulus_GPa": 218}, "ground_state": {"method": "r²SCAN", "program": "dft", "energy_above_hull_meV_per_atom": 36, "magnetic_order": "ferromagnetic"}, "notes_on_the_results": {"notes": ["With 2% less and more volume (steps of 0.02 in ln V), and the shape and atoms relaxed, in the same magnetic order, the pressure changes by +4.56 and −4.16 GPa, which is a bulk modulus of 218 GPa. Each 1% of volume changes a by 0.33% and c by 0.35%.", "The integral of the spin density's size, which is 1.41 μB per atom, changes by −1.08% when squeezed and by +0.97% when stretched, so d ln m/d ln V is 0.51. The net moment changes by −0.123 and +0.102 μB per formula unit."]}, "run_times": {"this_property": ["r²SCAN relaxation in a fixed cell, 5 runs (12 atoms, 726 k-points, spin-polarised): from 21 s to 1.7 min (both of those: 3 steps) on 16 vCPUs, summing to 4.2 min."]}}